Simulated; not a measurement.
{"formula": "WC", "space_group": "P-6m2", "property": "relaxed structure and ground state", "method": {"name": "PBE0", "program": "dft", "in_general": "The crystal is relaxed with density functional theory in a plane-wave PAW code, using PBE0, a hybrid functional with a quarter of exact exchange, with spin. DFT starts from a learned potential's guess (PET-MAD or PET-OMat) where that lies near the starting structure, and from the starting structure too where the guess goes far. A few collinear magnetic orders are tried wherever a moment survives, and the relaxation keeps the starting symmetry unless such an order lowers it. All this is at 0 K, for perfectly ordered crystals, without zero-point energy, spin–orbit coupling, a Hubbard U or long-range dispersion forces. Here r²SCAN relaxes each crystal first and searches its magnetic orders. PBE0 then relaxes it again on a coarser k-mesh, and its energy is corrected to the usual mesh by the change that r²SCAN shows between the two. In HSE06, where we tested it, that leaves an error of about 2 meV per atom in an insulator, and up to 20 in a metal. Where both functionals give a crystal no moments and a gap of over 0.15 eV, and r²SCAN shows that the coarser mesh displaces its structure, that is corrected in the same way."}, "notes": ["PBE0 began from r²SCAN's result, and ran on a coarser k-mesh. Its energy is corrected to the usual mesh by the change that r²SCAN shows between the two, which in a metal leaves it uncertain by 5 to 20 meV per atom."], "structure": {"cell": {"a": 2.899, "c": 2.828}, "sites": [["W", "1a", 0, 0, 0], ["C", "1d", "1/3", "2/3", 0.5]], "relaxed_in": "PBE0", "starting_structure": "a measured one from the Crystallography Open Database", "before_relaxation": {"space_group": "P-6m2", "cell": {"a": 2.906, "c": 2.838}, "sites": [["W", "1a", 0, 0, 0], ["C", "1d", "1/3", "2/3", 0.5]]}}, "values": {"volume_Å3_per_atom": 10.29, "density_g_per_cm3": 15.81, "formation_energy_eV_per_atom": -0.185, "band_gap_eV": 0.0, "magnetic_order": "none"}, "measured": ["Measured at 300 K: a = 2.906 Å and c = 2.838 Å (Litasov et al., Journal of Applied Physics, 2010; COD 1501516). The relaxed volume is 0.8% smaller."], "notes_on_the_results": {"notes": ["Relaxed WC: space group P-6m2, 2 atoms in the primitive cell, 10.29 Å³ per atom, 15.81 g/cm³", "Neighbours: W has 6 C at 2.19 Å and 8 W (2 at 2.83 and 6 at 2.90 Å) [WC₆ trigonal prism]. C has 6 W at 2.19 Å.", "Formation energy: −0.185 eV per atom, from bcc W (space group Im-3m) and graphite (space group P6_3/mmc).", "Magnetism: no moments. No lower state with moments came from a search in r²SCAN, or from a start with high spins in PBE0.", "r²SCAN had relaxed the crystal to 10.42 Å³ per atom.", "Band gap (PBE0): none, so it is a metal."]}, "run_times": {"this_calculation": ["r²SCAN single point, 6 runs (2 atoms): from 2 s (15×15×15 k-mesh, light settings) to 10 s (15×15×15 k-mesh, spin-polarised, light settings) on 4 vCPUs (Intel Xeon), summing to 32 s.", "r²SCAN relaxation, 2 runs (2 atoms): 22 s (23×23×23 k-mesh, 4 steps) and 23 s (5,202 k-points, 6 steps) on 4 vCPUs (Intel Xeon).", "PBE0 single point, 3 runs (2 atoms, 14×14×14 k-mesh): from 1.9 min to 4.7 min (spin-polarised) on 16 vCPUs (Intel Xeon), summing to 9.7 min.", "PBE0 relaxation (2 atoms, 14×14×14 k-mesh, 5 steps): 8.6 min on 16 vCPUs (Intel Xeon).", "Together these used 4.9 vCPU-hours."]}}